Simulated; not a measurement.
{"series": "On ZnF₂(101), one Zn atom takes 2 of an anionic ligand in exchange for the surface's halide", "what_changes": "the ligand", "about": "These values are gathered from the members' own records, and the series may have further members that aren't given here. A pair of members is compared in the methods that have both. The methods disagree on it if two put it in opposite orders, each by more than any stated margin, and it's otherwise too close to tell if one is within that margin. Signs are counted likewise. A percentage is null where the mean size is within the margin. Agreement between methods doesn't show that they're right.", "quantities": [{"quantity": "the energy to take up the last ligand from its acid, in eV", "methods_and_checks": ["A model of a step in thermal atomic layer etching. Materials and reagents are varied systematically, so this pair needn't be a known or workable etch. Each value is the energy of its equation's right side less the left, so a large positive one is a very unfavourable step. What isn't in square brackets is a gas. Each gas is the one written molecule, though some would condense or form dimers, as those of Al and Ga do strongly. Plane-wave PAW DFT, with no zero-point terms. Learned potentials proposed the structures, r²SCAN+rVV10 converged them, and any other method is a single point on those. RPBE has no dispersion term, so can put a state that dispersion binds, as it does a large adsorbed molecule, far too high. This sort missed our check against the temperatures at which chlorosilanes and TiCl₄ begin to etch fluoride powders, which tests only an order. Over 17 cases, the energy of an atom's whole removal from one flat face in r²SCAN+rVV10 put 28 of 38 like pairs (74%) in the measured order, where the mark was 75% and chance gives 50%. Those cases rest on seven slabs, and no other ligand or sort of surface was tested. With two or more ligands on the atom, one search alone can miss a far lower form. "], "members": [{"member": "CH₃", "note": "[Zn with 1 CH₃] + CH₄ → [Zn with 2 CH₃] + HF. By a learned potential, the surface with 2 CH₃ on its Zn atom and 2 F fewer is metastable by about 1.0 eV.", "r²SCAN+rVV10": 1.92, "HSE06-D3(BJ)": 1.75, "rev-vdW-DF2": 1.7, "RPBE": 1.8, "ωB97M-V": 1.94}, {"member": "Cl", "note": "[Zn with 1 Cl] + HCl → [Zn with 2 Cl] + HF.", "r²SCAN+rVV10": -0.27, "HSE06-D3(BJ)": -0.38, "rev-vdW-DF2": -0.29, "RPBE": -0.13, "ωB97M-V": -0.29}, {"member": "acac", "note": "[Zn with 1 acac] + Hacac → [Zn with 2 acac] + HF. acac is acetylacetonate. By a learned potential, the surface with 2 acac on its Zn atom and 2 F fewer is metastable by about 0.4 eV.", "r²SCAN+rVV10": -0.22, "HSE06-D3(BJ)": -0.14, "rev-vdW-DF2": -0.08, "RPBE": 1.06, "ωB97M-V": -0.29}, {"member": "hfac", "note": "[Zn with 1 hfac] + Hhfac → [Zn with 2 hfac] + HF. hfac is hexafluoroacetylacetonate. By a learned potential, the surface with 2 hfac on its Zn atom and 2 F fewer is metastable by about 0.4 eV. Its own record lists a doubt.", "r²SCAN+rVV10": -0.45, "HSE06-D3(BJ)": -0.09, "rev-vdW-DF2": -0.07, "RPBE": 1.36, "ωB97M-V": -0.44}], "agreement": {"margin": 0.03, "all methods but RPBE": {"on_each_member's_sign": {"agree": 4, "disagree": 0}, "on_each_pair's_order": {"agree": 3, "disagree": 2, "too_close_to_tell": 1}}, "all methods": {"on_each_member's_sign": {"agree": 2, "disagree": 2}, "on_each_pair's_order": {"agree": 3, "disagree": 2, "too_close_to_tell": 1}}, "HSE06-D3(BJ) against r²SCAN+rVV10": {"on_each_member's_sign": {"agree": 4, "disagree": 0}, "on_each_pair's_order": {"agree": 4, "disagree": 2}, "mean_difference": 0.04, "mean_absolute_difference_as_percent_of_the_mean_size": 25.2, "mean_absolute_difference_in_changes_between_members_as_percent_of_their_mean_size": 24.9}, "rev-vdW-DF2 against r²SCAN+rVV10": {"on_each_member's_sign": {"agree": 4, "disagree": 0}, "on_each_pair's_order": {"agree": 4, "disagree": 1, "too_close_to_tell": 1}, "mean_difference": 0.07, "mean_absolute_difference_as_percent_of_the_mean_size": 26.6, "mean_absolute_difference_in_changes_between_members_as_percent_of_their_mean_size": 27.4}, "ωB97M-V against r²SCAN+rVV10": {"on_each_member's_sign": {"agree": 4, "disagree": 0}, "on_each_pair's_order": {"agree": 5, "disagree": 0, "too_close_to_tell": 1}, "mean_difference": -0.015, "mean_absolute_difference_as_percent_of_the_mean_size": 4.2, "mean_absolute_difference_in_changes_between_members_as_percent_of_their_mean_size": 4.2}, "RPBE against r²SCAN+rVV10": {"on_each_member's_sign": {"agree": 2, "disagree": 2}, "on_each_pair's_order": {"agree": 4, "disagree": 2}, "mean_difference": 0.778, "mean_absolute_difference_as_percent_of_the_mean_size": 117.1, "mean_absolute_difference_in_changes_between_members_as_percent_of_their_mean_size": 96.8}}}, {"quantity": "the energy for the atom to leave with its ligands, in eV", "methods_and_checks": ["A model of a step in thermal atomic layer etching. Materials and reagents are varied systematically, so this pair needn't be a known or workable etch. Each value is the energy of its equation's right side less the left, so a large positive one is a very unfavourable step. What isn't in square brackets is a gas. Each gas is the one written molecule, though some would condense or form dimers, as those of Al and Ga do strongly. Plane-wave PAW DFT, with no zero-point terms. Learned potentials proposed the structures, r²SCAN+rVV10 converged them, and any other method is a single point on those. RPBE has no dispersion term, so can put a state that dispersion binds, as it does a large adsorbed molecule, far too high. This sort missed our check against the temperatures at which chlorosilanes and TiCl₄ begin to etch fluoride powders, which tests only an order. Over 17 cases, the energy of an atom's whole removal from one flat face in r²SCAN+rVV10 put 28 of 38 like pairs (74%) in the measured order, where the mark was 75% and chance gives 50%. Those cases rest on seven slabs, and no other ligand or sort of surface was tested. With two or more ligands on the atom, one search alone can miss a far lower form. "], "members": [{"member": "CH₃", "note": "[Zn with 2 CH₃] → [vacancy] + Zn(CH₃)₂. By a learned potential, the surface with 2 CH₃ on its Zn atom and 2 F fewer is metastable by about 1.0 eV.", "r²SCAN+rVV10": 1.66, "HSE06-D3(BJ)": 1.52, "rev-vdW-DF2": 1.21, "RPBE": 0.06, "ωB97M-V": 1.45}, {"member": "Cl", "note": "[Zn with 2 Cl] → [vacancy] + ZnCl₂.", "r²SCAN+rVV10": 3.08, "HSE06-D3(BJ)": 2.91, "rev-vdW-DF2": 2.46, "RPBE": 1.2, "ωB97M-V": 2.93}, {"member": "acac", "note": "[Zn with 2 acac] → [vacancy] + Zn(acac)₂. By a learned potential, the surface with 2 acac on its Zn atom and 2 F fewer is metastable by about 0.4 eV.", "r²SCAN+rVV10": 3.35, "HSE06-D3(BJ)": 3.01, "rev-vdW-DF2": 2.67, "RPBE": 0.18, "ωB97M-V": 3.25}, {"member": "hfac", "note": "[Zn with 2 hfac] → [vacancy] + Zn(hfac)₂. By a learned potential, the surface with 2 hfac on its Zn atom and 2 F fewer is metastable by about 0.4 eV. Its own record lists a doubt.", "r²SCAN+rVV10": 3.55, "HSE06-D3(BJ)": 2.77, "rev-vdW-DF2": 2.48, "RPBE": -0.5, "ωB97M-V": 3.36}], "agreement": {"margin": 0.03, "all methods but RPBE": {"on_each_member's_sign": {"agree": 4, "disagree": 0}, "on_each_pair's_order": {"agree": 4, "disagree": 2}}, "all methods": {"on_each_member's_sign": {"agree": 3, "disagree": 1}, "on_each_pair's_order": {"agree": 2, "disagree": 4}}, "HSE06-D3(BJ) against r²SCAN+rVV10": {"on_each_member's_sign": {"agree": 4, "disagree": 0}, "on_each_pair's_order": {"agree": 4, "disagree": 2}, "mean_difference": -0.357, "mean_absolute_difference_as_percent_of_the_mean_size": 12.3, "mean_absolute_difference_in_changes_between_members_as_percent_of_their_mean_size": 35.2}, "rev-vdW-DF2 against r²SCAN+rVV10": {"on_each_member's_sign": {"agree": 4, "disagree": 0}, "on_each_pair's_order": {"agree": 4, "disagree": 1, "too_close_to_tell": 1}, "mean_difference": -0.705, "mean_absolute_difference_as_percent_of_the_mean_size": 24.2, "mean_absolute_difference_in_changes_between_members_as_percent_of_their_mean_size": 32.3}, "ωB97M-V against r²SCAN+rVV10": {"on_each_member's_sign": {"agree": 4, "disagree": 0}, "on_each_pair's_order": {"agree": 6, "disagree": 0}, "mean_difference": -0.162, "mean_absolute_difference_as_percent_of_the_mean_size": 5.6, "mean_absolute_difference_in_changes_between_members_as_percent_of_their_mean_size": 6.2}, "RPBE against r²SCAN+rVV10": {"on_each_member's_sign": {"agree": 3, "disagree": 1}, "on_each_pair's_order": {"agree": 2, "disagree": 4}, "mean_difference": -2.67, "mean_absolute_difference_as_percent_of_the_mean_size": 91.9, "mean_absolute_difference_in_changes_between_members_as_percent_of_their_mean_size": 145.5}}}, {"quantity": "the energy of the whole removal from this site, in eV", "methods_and_checks": ["A model of a step in thermal atomic layer etching. Materials and reagents are varied systematically, so this pair needn't be a known or workable etch. Each value is the energy of its equation's right side less the left, so a large positive one is a very unfavourable step. What isn't in square brackets is a gas. Each gas is the one written molecule, though some would condense or form dimers, as those of Al and Ga do strongly. Plane-wave PAW DFT, with no zero-point terms. Learned potentials proposed the structures, r²SCAN+rVV10 converged them, and any other method is a single point on those. RPBE has no dispersion term, so can put a state that dispersion binds, as it does a large adsorbed molecule, far too high. This sort missed our check against the temperatures at which chlorosilanes and TiCl₄ begin to etch fluoride powders, which tests only an order. Over 17 cases, the energy of an atom's whole removal from one flat face in r²SCAN+rVV10 put 28 of 38 like pairs (74%) in the measured order, where the mark was 75% and chance gives 50%. Those cases rest on seven slabs, and no other ligand or sort of surface was tested. With two or more ligands on the atom, one search alone can miss a far lower form. "], "members": [{"member": "CH₃", "note": "[surface] + 2 CH₄ → [vacancy] + Zn(CH₃)₂ + 2 HF.", "r²SCAN+rVV10": 5.52, "HSE06-D3(BJ)": 5.11, "rev-vdW-DF2": 4.68, "RPBE": 3.75, "ωB97M-V": 5.3}, {"member": "Cl", "note": "[surface] + 2 HCl → [vacancy] + ZnCl₂ + 2 HF.", "r²SCAN+rVV10": 2.41, "HSE06-D3(BJ)": 2.03, "rev-vdW-DF2": 1.78, "RPBE": 0.84, "ωB97M-V": 2.25}, {"member": "acac", "note": "[surface] + 2 Hacac → [vacancy] + Zn(acac)₂ + 2 HF.", "r²SCAN+rVV10": 2.62, "HSE06-D3(BJ)": 2.39, "rev-vdW-DF2": 2.2, "RPBE": 1.53, "ωB97M-V": 2.44}, {"member": "hfac", "note": "[surface] + 2 Hhfac → [vacancy] + Zn(hfac)₂ + 2 HF. Its own record lists a doubt.", "r²SCAN+rVV10": 2.39, "HSE06-D3(BJ)": 2.18, "rev-vdW-DF2": 1.99, "RPBE": 1.34, "ωB97M-V": 2.28}], "agreement": {"margin": 0.03, "all methods but RPBE": {"on_each_member's_sign": {"agree": 4, "disagree": 0}, "on_each_pair's_order": {"agree": 5, "disagree": 0, "too_close_to_tell": 1}}, "all methods": {"on_each_member's_sign": {"agree": 4, "disagree": 0}, "on_each_pair's_order": {"agree": 5, "disagree": 0, "too_close_to_tell": 1}}, "HSE06-D3(BJ) against r²SCAN+rVV10": {"on_each_member's_sign": {"agree": 4, "disagree": 0}, "on_each_pair's_order": {"agree": 5, "disagree": 0, "too_close_to_tell": 1}, "mean_difference": -0.307, "mean_absolute_difference_as_percent_of_the_mean_size": 9.5, "mean_absolute_difference_in_changes_between_members_as_percent_of_their_mean_size": 7.8}, "rev-vdW-DF2 against r²SCAN+rVV10": {"on_each_member's_sign": {"agree": 4, "disagree": 0}, "on_each_pair's_order": {"agree": 5, "disagree": 0, "too_close_to_tell": 1}, "mean_difference": -0.573, "mean_absolute_difference_as_percent_of_the_mean_size": 17.7, "mean_absolute_difference_in_changes_between_members_as_percent_of_their_mean_size": 15.9}, "ωB97M-V against r²SCAN+rVV10": {"on_each_member's_sign": {"agree": 4, "disagree": 0}, "on_each_pair's_order": {"agree": 5, "disagree": 0, "too_close_to_tell": 1}, "mean_difference": -0.168, "mean_absolute_difference_as_percent_of_the_mean_size": 5.2, "mean_absolute_difference_in_changes_between_members_as_percent_of_their_mean_size": 3.6}, "RPBE against r²SCAN+rVV10": {"on_each_member's_sign": {"agree": 4, "disagree": 0}, "on_each_pair's_order": {"agree": 5, "disagree": 0, "too_close_to_tell": 1}, "mean_difference": -1.37, "mean_absolute_difference_as_percent_of_the_mean_size": 42.3, "mean_absolute_difference_in_changes_between_members_as_percent_of_their_mean_size": 27.5}}}, {"quantity": "the energy of the whole removal from the bulk crystal, in eV", "methods_and_checks": ["A model of a step in thermal atomic layer etching. Materials and reagents are varied systematically, so this pair needn't be a known or workable etch. Each value is the energy of its equation's right side less the left, so a large positive one is a very unfavourable step. What isn't in square brackets is a gas. Each gas is the one written molecule, though some would condense or form dimers, as those of Al and Ga do strongly. Plane-wave PAW DFT, with no zero-point terms. Learned potentials proposed the structures, r²SCAN+rVV10 converged them, and any other method is a single point on those. RPBE has no dispersion term, so can put a state that dispersion binds, as it does a large adsorbed molecule, far too high. This sort missed our check against the temperatures at which chlorosilanes and TiCl₄ begin to etch fluoride powders, which tests only an order. Over 17 cases, the energy of an atom's whole removal from one flat face in r²SCAN+rVV10 put 28 of 38 like pairs (74%) in the measured order, where the mark was 75% and chance gives 50%. Those cases rest on seven slabs, and no other ligand or sort of surface was tested. With two or more ligands on the atom, one search alone can miss a far lower form. "], "members": [{"member": "CH₃", "note": "[Zn's share of the crystal] + 2 CH₄ → Zn(CH₃)₂ + 2 HF.", "r²SCAN+rVV10": 4.65, "HSE06-D3(BJ)": 4.2, "rev-vdW-DF2": 3.85, "RPBE": 2.97, "ωB97M-V": 4.42}, {"member": "Cl", "note": "[Zn's share of the crystal] + 2 HCl → ZnCl₂ + 2 HF.", "r²SCAN+rVV10": 1.54, "HSE06-D3(BJ)": 1.13, "rev-vdW-DF2": 0.96, "RPBE": 0.05, "ωB97M-V": 1.37}, {"member": "acac", "note": "[Zn's share of the crystal] + 2 Hacac → Zn(acac)₂ + 2 HF.", "r²SCAN+rVV10": 1.75, "HSE06-D3(BJ)": 1.48, "rev-vdW-DF2": 1.38, "RPBE": 0.75, "ωB97M-V": 1.56}, {"member": "hfac", "note": "[Zn's share of the crystal] + 2 Hhfac → Zn(hfac)₂ + 2 HF. Its own record lists a doubt.", "r²SCAN+rVV10": 1.52, "HSE06-D3(BJ)": 1.27, "rev-vdW-DF2": 1.16, "RPBE": 0.55, "ωB97M-V": 1.4}], "agreement": {"margin": 0.03, "all methods but RPBE": {"on_each_member's_sign": {"agree": 4, "disagree": 0}, "on_each_pair's_order": {"agree": 5, "disagree": 0, "too_close_to_tell": 1}}, "all methods": {"on_each_member's_sign": {"agree": 4, "disagree": 0}, "on_each_pair's_order": {"agree": 5, "disagree": 0, "too_close_to_tell": 1}}, "HSE06-D3(BJ) against r²SCAN+rVV10": {"on_each_member's_sign": {"agree": 4, "disagree": 0}, "on_each_pair's_order": {"agree": 5, "disagree": 0, "too_close_to_tell": 1}, "mean_difference": -0.345, "mean_absolute_difference_as_percent_of_the_mean_size": 14.6, "mean_absolute_difference_in_changes_between_members_as_percent_of_their_mean_size": 7.7}, "rev-vdW-DF2 against r²SCAN+rVV10": {"on_each_member's_sign": {"agree": 4, "disagree": 0}, "on_each_pair's_order": {"agree": 5, "disagree": 0, "too_close_to_tell": 1}, "mean_difference": -0.528, "mean_absolute_difference_as_percent_of_the_mean_size": 22.3, "mean_absolute_difference_in_changes_between_members_as_percent_of_their_mean_size": 15.9}, "ωB97M-V against r²SCAN+rVV10": {"on_each_member's_sign": {"agree": 4, "disagree": 0}, "on_each_pair's_order": {"agree": 5, "disagree": 0, "too_close_to_tell": 1}, "mean_difference": -0.178, "mean_absolute_difference_as_percent_of_the_mean_size": 7.5, "mean_absolute_difference_in_changes_between_members_as_percent_of_their_mean_size": 3.6}, "RPBE against r²SCAN+rVV10": {"on_each_member's_sign": {"agree": 4, "disagree": 0}, "on_each_pair's_order": {"agree": 5, "disagree": 0, "too_close_to_tell": 1}, "mean_difference": -1.29, "mean_absolute_difference_as_percent_of_the_mean_size": 54.3, "mean_absolute_difference_in_changes_between_members_as_percent_of_their_mean_size": 27.3}}}]}